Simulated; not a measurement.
{"formula": "Yb3PbO", "space_group": "Pm-3m", "property": "optical response and colour of a metal", "method": {"name": "r²SCAN", "program": "dft", "known_error": "In our tests on 21 metals, its reflectance near 633 nm missed the measured one by 4 percentage points in the median, but by 19 to 28 in copper, TiN and AuAl₂, and in an earlier test by 38 in VN."}, "notes": ["The spectrum is that of independent particles, without local fields or spin–orbit coupling. The free electrons' damping isn't calculated, but taken as 0.1 eV. The transitions between bands are smeared by 0.1 eV, and their lifetimes, which would smooth peaks and dips, are left out.", "A reflectance is a flat surface's at normal incidence, and the colour is that of its mirror reflection in daylight. They and ε are means over polarisations. The film is free-standing and has that mean ε, and the sunlight is AM1.5G. The sphere is far smaller than the wavelength, and a value for a range is a mean over photon energy. The dip is the lowest clear local minimum from 390 to 750 nm, and its place is only rough.", "Correlation, which makes the electrons of a narrow f band heavier, is left out, so the real plasma energies are probably lower. r²SCAN misplaces the f levels of Yb, so the transitions from or to them are unreliable.", "The remaining notes are on the crystal's structure and ground state.", "r²SCAN binds trivalent Yb too weakly, by about 0.6 eV for each Yb atom beyond its usual error, and divalent YbCl₂ by 0.4, in our tests against measurement."], "caution": "Some of these results are doubtful; see the notes after them.", "structure": {"cell": {"a": 4.789}, "sites": [["Yb", "3c", 0, 0.5, 0.5], ["Pb", "1a", 0, 0, 0], ["O", "1b", 0.5, 0.5, 0.5]], "relaxed_in": "r²SCAN", "starting_structure": "a measured one from the Crystallography Open Database"}, "values": {"unscreened_plasma_energy_of_free_electrons_eV": null, "lowest_plasmon_eV": null, "interband_onset_eV": null, "reflectance_percent": {"450 nm": 42, "550 nm": 40, "633 nm": 40, "650 nm": 41}, "permittivity_at_633_nm": {"ε1": 5.5, "ε2": 12}, "dip_in_reflectance": {"wavelength_nm": 400, "reflectance_percent": 39}, "interband_ε2": {"0.5 eV": 22, "0.75 eV": 17, "1 eV": 16, "1.25 eV": 17, "1.5 eV": 18, "2 eV": 12, "3 eV": 11, "5 eV": 6.9}, "colour_CIELAB": {"L*": 69, "a*": 1, "b*": -2, "C*": 2}, "sunlight_absorbed_by_an_opaque_piece_percent": 56, "daylight_through_a_10_nm_film_percent": 35, "absorption_of_a_small_sphere_in_water_um2_per_um3": {"400 to 700 nm": 15, "700 to 1350 nm": 5.3}, "mean_interband_ε2_from_800_to_2500_nm": 18}, "ground_state": {"method": "r²SCAN", "program": "dft", "energy_above_hull_meV_per_atom": 0, "magnetic_order": "none"}, "notes_on_the_results": {"notes": ["In this method it is a semimetal, whose few free carriers depend on how the Fermi level is smeared. Their plasma energy comes out about 1.0 eV, which is too rough to count as a value, and the plasmon gets none either.", "Up to 8 eV, the mean ε₂ of the transitions between bands has a local peak of 4.0 at 7.3 eV. It is already over 1 at 0.3 eV, the lowest energy that is looked at, so no onset is given.", "Between 0.5 and 5 eV, a small sphere of it in water absorbs with its most prominent peak at 4.36 eV, where its cross-section for each volume is 58 μm² per μm³ and ε is −0.94 + 7.1i. By 5 eV that cross-section has risen further, to 75. The sphere's plasmon needs ε₁ near −3.5 and a small ε₂.", "The remaining notes are on the crystal's structure and ground state.", "r²SCAN puts ytterbium's filled 4f states too high, which often closes a gap. In that functional the crystal's electrons nearly fill whole bands, so the real one may well be a semiconductor.", "Spin–orbit coupling takes the ground state's density of states at the Fermi level from 0.29 to 7.77 per eV per atom. So large a change may come from a sharp peak, and is then unreliable."]}, "run_times": {"this_property": ["r²SCAN single point with independent-particle optics (5 atoms, 9×9×9 k-mesh, 47 empty bands): 4.7 min on 4 vCPUs (AMD EPYC)."]}}